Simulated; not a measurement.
{"formula": "RuIrTe4", "space_group": "P2_1/c", "property": "band gap", "method": {"name": "HSE06, without phonons or spin–orbit coupling", "program": "dft", "known_error": "In our tests HSE06 closed several narrow gaps, of up to 0.3 eV, and an optical one of 0.75 eV. A zero can also be false where the real crystal has a lower symmetry."}, "notes": ["The calculation keeps the crystal's symmetry, so it could miss a gap that needs orbitals or charges to order, or atoms to pair."], "values": {"band_gap_eV": 0.0, "band_gap_with_spin_orbit_eV": null}, "structure": {"cell": {"a": 6.458, "b": 6.465, "c": 6.463, "beta": 90.18}, "sites": [["Ru", "2a", 0, 0, 0], ["Ir", "2d", 0.5, 0, 0.5], ["Te", "4e", 0.1276, 0.1317, 0.3685], ["Te", "4e", 0.3658, 0.63, 0.3699]], "relaxed_in": "r²SCAN", "starting_structure": "a calculated one from the Alexandria database"}, "ground_state": {"method": "r²SCAN", "program": "dft", "energy_above_hull_meV_per_atom": 50, "band_gap_eV": 0.0, "band_gap_with_spin_orbit_eV": 0.0, "magnetic_order": "none"}, "notes_on_the_results": {"notes": ["HSE06 with spin–orbit coupling wasn't run, since so plain a metal would have no gap with it either."]}, "run_times": {"this_property": ["HSE06 single point with band energies (12 atoms, 54 k-points, bands at 15 k-points): 72 s on 16 vCPUs (Intel Xeon).", "HSE06 single point (12 atoms, 54 k-points): 26 s on 16 vCPUs (Intel Xeon).", "Together these used 26 vCPU-minutes."]}}